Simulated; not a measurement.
{"formula": "Rb2BaCr2O8", "space_group": "R-3m", "property": "dielectric response", "method": {"name": "r²SCAN perturbation theory, at 0 K", "program": "dft"}, "notes": ["The indices and the reflectance, at normal incidence, hold well below the gap and above the vibrations, and the polarisability is by Clausius and Mossotti's relation. A single permittivity is a mean over directions, and the single index and the reflectance follow from the mean electronic permittivity. The principal indices are listed lowest first, and the birefringence is their spread.", "Tensors have x along a and y in the plane of a and b, and a Born tensor is that of the atom at its site's listed position, with a row for each direction of the field. An element's sites are numbered in the structure's order.", "The listed frequencies are harmonic, at Γ and transverse, with each degenerate set given once, and a negative one is imaginary. Stability away from Γ wasn't calculated.", "The remaining notes are on the crystal's structure and ground state.", "In a chromate or an alkali metal's vanadate, the gap in r²SCAN can be too wide, as four were by 15 to 23% in our tests."], "caution": "Some of these results are doubtful; see the notes after them.", "values": {"static_permittivity": null, "electronic_permittivity": 3.05, "ionic_permittivity": null, "refractive_index": 1.75, "principal_refractive_indices": [1.699, 1.769, 1.769], "birefringence": 0.07, "reflectance_below_the_gap": 0.074, "electronic_polarisability_Å3_per_formula_unit": 20.9, "static_permittivity_tensor": null, "electronic_permittivity_tensor": [[3.13, 0, 0], [0, 3.13, 0], [0, 0, 2.89]], "born_charges_e": [{"site": "Rb", "mean": 1.4, "tensor": [[1.3, 0, 0], [0, 1.3, 0], [0, 0, 1.6]]}, {"site": "Ba", "mean": 2.74, "tensor": [[3.05, 0, 0], [0, 3.05, 0], [0, 0, 2.1]]}, {"site": "Cr", "mean": 2.86, "tensor": [[3.01, 0, 0], [0, 3.01, 0], [0, 0, 2.55]]}, {"site": "O1", "mean": -1.2, "tensor": [[-0.69, 0, 0], [0, -0.69, 0], [0, 0, -2.22]]}, {"site": "O2", "mean": -1.48, "tensor": [[-2.22, 0.86, 0.35], [0.86, -1.22, -0.2], [0.37, -0.22, -0.99]]}], "infrared_active_frequencies_cm-1": [-20, 95, 116, 145, 152, 368, 397, 413, 908, 909, 940], "permittivity_that_each_adds": null, "other_optical_frequencies_cm-1": [87, 95, 105, 125, 129, 141, 147, 364, 413, 430, 908, 912, 947], "highest_polar_longitudinal_frequency_cm-1": 984}, "structure": {"cell": {"a": 5.788, "c": 22.318}, "sites": [["Rb", "6c", 0, 0, 0.2007], ["Ba", "3a", 0, 0, 0], ["Cr", "6c", 0, 0, 0.4027], ["O", "6c", 0, 0, 0.3295], ["O", "18h", 0.1548, 0.8452, 0.5731]], "relaxed_in": "r²SCAN", "starting_structure": "a calculated one from the Materials Cloud three-dimensional crystals database, as copied in the data set Massive Atomic Diversity"}, "ground_state": {"method": "r²SCAN", "program": "dft", "energy_above_hull_meV_per_atom": 0, "magnetic_order": "none"}, "notes_on_the_results": {"notes": ["The static permittivity is too unsure to count as a result. A polar vibration, at 20i cm⁻¹, is too near zero to tell whether the crystal would distort, since for such a vibration a real frequency under 23 cm⁻¹ can't be told from an imaginary one. From the electrons and the real vibrations alone, the static permittivity would be 6.87 in the plane of a and b and 5.80 along c, with a mean of 6.51. That leaves out a polar vibration that came out imaginary or at zero, so a real crystal's value may be far higher for a field along that vibration's dipole.", "The lowest optical vibration's kinetic energy is 48% Ba and 43% O, and the highest one's 66% O and 34% Cr.", "By site, the lowest vibration's kinetic energy is 48% Ba, 31% O1 and 12% O2.", "The structure's symmetry forbids piezoelectricity."], "on_the_method": {"known_error": "In our tests against measurements, in r²SCAN, electronic permittivities under 5, in transition metals' compounds, were typically 10% off (4 crystals)."}}, "run_times": {"this_property": ["r²SCAN DFPT Γ-point phonons, permittivity and Born charges with their ground state (13 atoms, 49 k-points, further k-points of its own for the field's response): 21 s on 16 vCPUs (AMD EPYC)."]}}